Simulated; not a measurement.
{"formula": "VF4", "space_group": "Pnnm", "property": "magnetic ground state among collinear orders", "method": {"name": "r²SCAN+U+rVV10 (U = 1 eV on V)", "program": "dft", "known_error": "On oxides and halides with a U in our tests, it told rightly whether a magnet has a net moment or is an antiferromagnet in 158 of 184, missed measured ordered moments by 0.3 μB on average, and gave an order to 10 of 11 that really have none. Its competing phases and elements may have used any of our builds. Put on one zero, their energies agreed within 0.13 meV per atom in nine of ten, but about one magnetic run in fifty ended in another state."}, "notes": ["The moments are spins alone, and a site's is that within a sphere whose radius is about 0.4 of its atom's shortest bond.", "In our tests on five chlorides and bromides, the gap in r²SCAN with a U was up to 1.5 eV too narrow. We have tested no fluoride, whose gap may be several eV too narrow.", "A U can give moments to a compound with one d electron that really has none, as it does the metal SrVO₃, and VO₂, whose ions really pair.", "With a U, an order of the d orbitals can distort a crystal far more than it really does."], "caution": "Some of these results are doubtful; see the notes after them.", "structure": {"cell": {"a": 7.702, "b": 8.989, "c": 3.832}, "sites": [["V", "4g", 0.2025, 0.0291, 0], ["F", "4g", 0.0267, 0.8731, 0], ["F", "4g", 0.2903, 0.2037, 0], ["F", "4g", 0.3056, 0.5285, 0], ["F", "4g", 0.36, 0.8936, 0]], "relaxed_in": "r²SCAN+U+rVV10 (U = 1 eV on V)", "starting_structure": "a calculated one from the Materials Project"}, "values": {"magnetic_order": "antiferromagnetic", "kind_of_order_is_decided_in_this_method": true, "net_moment_μB_per_formula_unit": 0.0, "site_moments_μB": {"V": [0.74, -0.74]}, "list_of_orders": [{"order": "the ground state's order (spins opposed in all of the V–V pairs at 3.15 Å, all at 3.84 Å and all at 4.76 Å)", "energy_meV_per_magnetic_atom": -12.7}, {"order": "spins opposed in all of the V–V pairs at 3.15 Å, all at 3.84 Å and none at 4.76 Å", "energy_meV_per_magnetic_atom": -12.7}, {"order": "spins opposed in half of the V–V pairs at 3.15 Å, all at 3.84 Å and half at 4.76 Å", "energy_meV_per_magnetic_atom": -11.3}, {"order": "spins opposed in none of the V–V pairs at 3.15 Å, all at 3.84 Å and all at 4.76 Å", "energy_meV_per_magnetic_atom": -9.9}, {"order": "parallel spins", "energy_meV_per_magnetic_atom": 0}]}, "ground_state": {"method": "r²SCAN+U+rVV10", "program": "dft", "energy_above_hull_meV_per_atom": 26}, "notes_on_the_results": {"notes": ["By their coarse meshes of k-points, the list's energies can be several meV off.", "The crystal's relaxation began in space group Pnma with 40 atoms in the primitive cell, and ended within 0.03 Å of the higher symmetry of space group Pnnm.", "The crystal lies 26 meV per atom above another structure of this formula, a measured one (COD 1539645) in space group P2_1/c.", "Spins are opposed in all of the V–V pairs at 3.16 Å and in all at 3.83 Å. The pairs that F bridges at over 140° are V–F–V at 3.83 Å (176°), all opposed.", "This is the lowest state found from 36 collinear starts. The list's distances and energies, per V, are from rougher runs with fewer k-points, on the structure to which parallel spins first relaxed. With the two compared states relaxed and with the full k-points, this state lies 13.7 meV per V below parallel spins. The list leaves out further states, from −9.8 up.", "Parallel spins gain 17.1 meV per V by a distortion that changes the crystal's symmetry, to which an opposed order led, and the comparison allows for that.", "The electrons with a U may settle in several states, and this is the lowest that a search found in this cell. The orbitals with a U have less symmetry than the starting structure, and the atoms were free to follow."]}}